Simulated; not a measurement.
{"formula": "SbPO4", "space_group": "P2_1/m", "property": "surface energy and band edges", "of": {"face": "(1 0 1)", "termination": "O, with O at 0.68 Å and P at 1.27 Å beneath it as cut"}, "method": {"name": "r²SCAN+rVV10 on a slab, with HSE06 for the band edges that are marked so", "program": "dft", "known_error": "In our tests on ten faces, ionisation energies were on average 0.4 eV off in HSE06 and 0.8 in r²SCAN, and up to 1.1 and 1.7 too low (MgO), and seven faces' affinities 0.3 and 0.4 eV off on average, and up to 0.9 and 1.2; the surface energy is untested."}, "notes": ["The band edges are the crystal's own, and leave out the face's states in the gap.", "Layers, chains or molecules can stay where the learned potential left them, with forces under the limit, so the outer atoms' moves are unsure.", "The cut isn't flat, but goes round some atoms.", "The cut breaks 4.1 Sb–O (2.05 Å) bonds per nm², besides 8.2 Sb–O (2.88 Å) contacts, for the two new faces together.", "The slab is bare and stoichiometric. A learned potential (PET-OMat) chose its cut and starting positions, from which r²SCAN+rVV10 relaxed it, with its middle held. A reconstruction may have been missed.", "The values leave out spin–orbit coupling.", "The remaining notes are on the crystal's structure and ground state.", "The gap in r²SCAN+rVV10 is typically 20 to 30% too narrow, by our tests."], "caution": "Some of these results are doubtful; see the notes after them.", "values": {"surface_energy_J_per_m2": 0.75, "ionisation_energy_eV": 7.83, "electron_affinity_eV": 3.22, "ionisation_energy_hse06_eV": 8.33, "electron_affinity_hse06_eV": 2.87, "gap_at_face_eV": 3.06, "filled_surface_states_above_valence_top_eV": 0.65, "empty_surface_states_below_conduction_bottom_eV": 0.89, "tensile_surface_stress_averaged_over_directions_N_per_m": -0.4, "outer_atoms_move_out_from_slab_middle_A": {"O": -0.63}}, "structure": {"cell": {"a": 4.728, "b": 6.761, "c": 5.069, "beta": 94.91}, "sites": [["Sb", "2e", 0.2044, 0.25, 0.1733], ["P", "2e", 0.7227, 0.25, 0.6083], ["O", "2e", 0.3948, 0.25, 0.5523], ["O", "2e", 0.8277, 0.25, 0.3251], ["O", "4f", 0.1758, 0.5698, 0.2301]], "relaxed_in": "r²SCAN+rVV10", "starting_structure": "a calculated one from the Materials Project", "slab": {"atoms": 72, "thickness_A": 19.8, "surface_cell": {"a": 6.76, "b": 7.22, "gamma": 90.0}}}, "ground_state": {"method": "r²SCAN+rVV10", "program": "dft", "energy_above_hull_meV_per_atom": 0, "magnetic_order": "none"}, "notes_on_the_results": {"notes": ["The surface energy isn't converged with thickness: a thinner slab gives 0.68 J/m²."]}, "run_times": {"this_property": ["The learned potential PET-OMat, first guess at the structure, which DFT may not use (12 atoms): 12 s on 4 vCPUs (AMD EPYC).", "The learned potential PET-OMat, screening and relaxations of candidate slabs, 3 runs (at most 128 atoms): from 63 s (1 face) to 7.8 min (13 faces) on 16 vCPUs, summing to 13 min.", "r²SCAN+rVV10 relaxation in a fixed cell, 6 runs (cell with vacuum): from 15 s (24 atoms, 16 k-points, 8 steps) to 35 s (72 atoms, 9 k-points, 8 steps) on 16 vCPUs (AMD EPYC), summing to 2.2 min.", "r²SCAN+rVV10 single point, 6 runs (cell with vacuum): from 8 s (24 atoms, 20 k-points) to 17 s (36 atoms, 15 k-points) on 16 vCPUs (AMD EPYC), summing to 81 s.", "r²SCAN+rVV10 single point, 6 runs: from 7 s (12 atoms, 75 k-points) to 30 s (48 atoms, 4 k-points, cell with vacuum) on 4 vCPUs (AMD EPYC), summing to 82 s.", "r²SCAN+rVV10 single point with band energies, 3 runs (cell with vacuum): from 26 s (48 atoms, 15 k-points, bands at 22 k-points) to 41 s (72 atoms, 9 k-points, bands at 16 k-points) on 16 vCPUs (AMD EPYC), summing to 1.7 min.", "r²SCAN+rVV10 single point with band energies, 2 runs (12 atoms, bands at 1 k-point): 6 s (45 k-points) and 7 s (48 k-points) on 4 vCPUs (AMD EPYC).", "HSE06 single point with band energies (12 atoms, 45 k-points, bands at 6 k-points): 12 s on 16 vCPUs (AMD EPYC).", "HSE06 single point, 3 runs (cell with vacuum): from 1.7 min (24 atoms, 9 k-points) to 7.7 min (48 atoms, 4 k-points) on 16 vCPUs (AMD EPYC), summing to 13 min.", "Together these used 8.5 vCPU-hours.", "These runs were for 3 cuts of its faces together."]}}